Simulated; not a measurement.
{"material": "amorphous SiO₂/largely crystalline HfO₂ with an oxide layer of 75% Ce and 25% Eu", "family": "dipole layers between amorphous silica and largely crystalline hafnia", "design": {"dopant": "Eu", "codopant": "Ce", "share": 75}, "added_cations_1e14_per_cm2": {"Ce": 5.44, "Eu": 1.81}, "method": "Learned potentials made this structure. NEP89 quenched the two films, and PET-MAD relaxed them, and then, with every mass set to 25 u, melted the middle of the stack at 5000 K, held it at 3200 K for 4.5 ps, cooled it to 1400 K in 9 ps and then to 100 K, and relaxed it. r²SCAN in VASP at 420 eV (PAW, Γ point, dipole correction) then relaxed it for up to 12 steps, towards 0.12 eV/Å. Atoms tagged 0 stayed where the potentials put them, and those tagged 2 moved as one body. A threshold shift is the vacuum step of a blank, which is the same stack with a layer of HfO₂, less this stack's. The learned potential is poor for open 4f shells, so it melted Y in place of Eu, and only the DFT relaxation tells the two apart. There Eu is trivalent, with its 4f electrons held in the core, so their levels are left out of the gap. Our DFT code has no PAW file of Eu, Gd or Yb with 4f in the core, so VASP calculated these cells. The undoped ones are our DFT code's.", "check_against_measurements": "This method missed its check: for six elements, differences between mean shifts were 0.32 V off, where 0.25 was allowed and predicting no change gives 0.44. That supports a large change's direction, and not its size. The other quantities are unchecked. No measured shift was compared for Ce. No measured shift was compared for Eu.", "limits": "There is no silicon channel, gate metal or fixed charge, and the layer was put at the interface by hand. The potentials have no explicit long-range electrostatics. PET-MAD's energies favour large dipoles more than r²SCAN's do, so it probably exaggerates differences between layers. The slab's free faces can set its gap. The melt's height is fixed by an assumed volume for each oxide, which the added thickness mostly repeats.", "note": "This is one small glass. Its step scatters from glass to glass by 0.6 to 1.2 V, depending on the layer, so only the mean of many is a prediction. A state's shares are of its weight inside VASP's PAW spheres, and another division would give other shares.", "zero_of_the_shifts": "The blank only adds HfO₂ to HfO₂, which should shift nothing, yet its vacuum step lies 0.26 ± 0.05 V from that of the stack with no layer, for an unknown cause. So the zero of these shifts is unsure by about that much, and those from the blank were mostly more negative than the measured ones.", "threshold_shift_of_all_cells_V": {"mean": -0.483, "standard_error": 0.062, "cells": 123, "mean_from_the_stack_with_no_layer": -0.203}, "r2SCAN": {"vacuum_step_hafnia_less_silica_eV": -1.139, "slab_gap_eV": 1.325, "highest_filled_state_shares": {"O": 0.94, "Si": 0.0, "Hf": 0.06, "Eu": 0.0, "Ce": 0.0}, "lowest_empty_state_shares": {"O": 0.02, "Si": 0.0, "Hf": 0.0, "Eu": 0.0, "Ce": 0.98}, "threshold_shift_V": 0.255, "largest_force_left_eV_per_angstrom": 0.235, "dopants": {"Ce": {"effective_coordination_number": 5.17, "oxygen_bond_angstrom": 2.248, "share_of_its_oxygens_on_Si": 0.3, "share_of_its_oxygens_on_Hf": 0.73}, "Eu": {"effective_coordination_number": 5.14, "oxygen_bond_angstrom": 2.278, "share_of_its_oxygens_on_Si": 0.36, "share_of_its_oxygens_on_Hf": 0.55}}, "Si_O_Si_bridges": 41, "oxygens_on_one_Si": 14, "O_O_bonds": 0}, "structure_from_the_learned_potentials": {"cell_angstrom": [10.5, 10.5, 29.0], "elements": "O Si O O O O Si O O O Si O O Si O O Si Si Si O O Si O O O Si Si O Si O O O Si O O Si Si O O Si O Si O Si O O O O Si Si O O Si O O Si O O Si O O O O O O O Si O O O Si O O O Hf O O O O O Hf O O Hf O O Hf O O O Hf O O O Hf O O O Hf O Hf O O O O O O O O O O O Hf O O Hf Hf Hf O O Hf O O Hf Hf Hf Hf Hf Hf Hf O O O Hf Hf Hf O O O O O O Hf O Eu O O O Ce Ce Ce O O O O Ce O O O Ce O Ce Eu O O O O", "tags": "01001000101100110111010010110011010010011000100000010010000101110110111111221222111211221221211221211122211212222211212222212122211111112111121211111111111111111111111", "positions_angstrom": [[7.891, 5.193, 6.215], [9.259, 1.981, 10.443], [6.822, 0.282, 7.944], [1.609, 0.13, 7.895], [3.872, 0.907, 11.929], [0.536, 1.276, 5.773], [8.693, 3.921, 6.879], [8.406, 7.182, 7.916], [6.802, 9.517, 12.472], [0.491, 7.145, 7.808], [8.91, 4.77, 9.953], [7.836, 1.877, 9.722], [2.058, 3.404, 5.265], [9.74, 7.282, 8.854], [9.82, 6.098, 9.961], [7.023, 8.885, 9.845], [4.563, 2.6, 8.153], [3.682, 10.191, 10.932], [6.154, 3.543, 13.5], [7.432, 5.109, 10.466], [5.439, 8.671, 7.648], [2.72, 7.594, 11.531], [3.94, 5.146, 5.126], [1.858, 6.798, 5.535], [2.782, 7.268, 9.927], [4.308, 0.776, 5.824], [6.016, 5.62, 11.026], [1.553, 1.692, 18.625], [6.03, 9.64, 8.798], [7.02, 7.79, 5.742], [7.969, 8.962, 17.708], [4.134, 2.722, 9.692], [7.302, 1.797, 8.21], [3.293, 6.392, 12.414], [4.41, 7.724, 5.38], [0.564, 7.515, 6.212], [7.228, 8.392, 11.382], [9.622, 7.086, 5.584], [4.414, 2.258, 5.076], [2.825, 3.369, 10.435], [1.882, 4.916, 14.968], [1.221, 1.483, 8.697], [6.127, 2.892, 8.251], [3.434, 6.524, 5.862], [7.512, 6.927, 14.632], [3.928, 3.719, 7.199], [5.436, 10.142, 5.467], [4.317, 1.161, 7.416], [8.194, 6.815, 6.335], [3.628, 3.622, 5.61], [8.135, 2.38, 6.926], [4.691, 3.374, 14.244], [0.884, 2.815, 6.194], [3.536, 6.479, 7.472], [10.202, 1.222, 9.3], [1.424, 10.497, 6.273], [8.848, 4.271, 8.439], [2.868, 0.084, 5.537], [5.616, 8.594, 6.031], [9.579, 3.542, 10.786], [0.703, 9.109, 5.954], [6.222, 7.106, 11.687], [8.863, 1.269, 17.795], [4.776, 10.172, 9.708], [10.112, 3.799, 6.105], [1.765, 2.172, 10.092], [3.456, 6.037, 9.097], [1.507, 2.741, 7.71], [2.564, 4.736, 9.531], [9.901, 8.74, 9.498], [7.951, 5.529, 15.329], [4.943, 5.734, 9.805], [7.217, 4.224, 14.56], [9.88, 3.275, 19.872], [10.136, 0.592, 22.395], [8.389, 9.975, 22.108], [9.654, 9.697, 13.44], [6.637, 9.653, 23.92], [8.388, 7.252, 21.916], [8.384, 2.002, 21.908], [6.382, 9.82, 16.996], [3.671, 3.312, 19.754], [10.385, 8.099, 15.596], [4.886, 8.506, 23.497], [10.17, 0.521, 20.303], [6.755, 0.834, 20.271], [1.385, 8.508, 23.5], [1.385, 4.729, 22.11], [5.713, 4.608, 12.299], [4.886, 9.976, 22.105], [8.385, 3.253, 23.494], [10.153, 3.52, 16.77], [8.387, 4.727, 22.108], [10.213, 5.878, 20.33], [9.838, 8.488, 17.501], [3.137, 1.961, 23.864], [3.141, 7.212, 23.873], [10.036, 6.468, 17.809], [6.636, 5.841, 22.399], [1.375, 4.688, 18.493], [3.341, 4.899, 13.679], [5.173, 9.837, 18.735], [4.884, 4.728, 22.109], [6.633, 7.213, 23.868], [6.635, 1.961, 23.862], [2.998, 5.874, 20.324], [8.849, 1.56, 15.075], [4.882, 7.253, 21.913], [4.696, 4.896, 17.636], [4.884, 2.002, 21.908], [10.132, 1.96, 23.867], [1.385, 9.977, 22.107], [3.136, 0.592, 22.393], [1.383, 7.255, 21.918], [5.936, 1.345, 17.199], [8.578, 1.703, 19.699], [8.387, 8.505, 23.499], [0.637, 5.226, 16.517], [3.135, 9.654, 23.92], [1.382, 2.004, 21.91], [4.884, 3.253, 23.494], [10.138, 9.652, 23.924], [10.133, 7.21, 23.876], [1.307, 6.73, 19.354], [10.135, 5.843, 22.402], [1.462, 3.23, 19.793], [1.384, 3.255, 23.496], [6.638, 0.59, 22.392], [3.135, 5.843, 22.401], [8.034, 0.503, 13.609], [1.218, 7.948, 12.103], [3.845, 8.771, 11.785], [3.236, 0.288, 20.28], [4.119, 6.629, 16.882], [1.3, 10.208, 19.425], [4.376, 8.675, 20.081], [6.635, 4.401, 23.922], [6.599, 5.586, 20.253], [6.935, 9.998, 15.043], [7.32, 3.208, 18.935], [0.696, 10.028, 17.484], [10.135, 4.4, 23.924], [4.736, 5.147, 19.573], [3.134, 4.401, 23.924], [3.709, 1.329, 13.944], [2.533, 8.476, 19.577], [2.093, 10.071, 10.514], [4.19, 9.789, 14.428], [4.981, 1.587, 19.302], [8.53, 5.081, 19.238], [5.417, 8.311, 14.081], [4.38, 6.258, 14.896], [0.126, 8.449, 19.362], [9.578, 5.529, 15.034], [9.248, 1.066, 11.762], [0.321, 1.484, 16.35], [1.86, 1.544, 15.07], [6.692, 2.067, 13.188], [2.886, 3.67, 12.023], [9.742, 7.574, 13.776], [8.728, 7.91, 11.739], [0.105, 9.68, 11.201], [7.645, 2.751, 16.659], [7.697, 5.1, 16.874], [2.17, 6.759, 17.328], [4.785, 7.146, 18.882], [5.258, 8.265, 16.407]]}, "structure_after_r2SCAN": {"cell_angstrom": [10.5, 10.5, 29.0], "elements": "O Si O O O O Si O O O Si O O Si O O Si Si Si O O Si O O O Si Si O Si O O O Si O O Si Si O O Si O Si O Si O O O O Si Si O O Si O O Si O O Si O O O O O O O Si O O O Si O O O Hf O O O O O Hf O O Hf O O Hf O O O Hf O O O Hf O O O Hf O Hf O O O O O O O O O O O Hf O O Hf Hf Hf O O Hf O O Hf Hf Hf Hf Hf Hf Hf O O O Hf Hf Hf O O O O O O Hf O Eu O O O Ce Ce Ce O O O O Ce O O O Ce O Ce Eu O O O O", "tags": "01001000101100110111010010110011010010011000100000010010000101110110111111221222111211221221211221211122211212222211212222212122211111112111121211111111111111111111111", "positions_angstrom": [[7.891, 5.193, 6.215], [9.281, 1.989, 10.403], [6.822, 0.282, 7.944], [1.609, 0.13, 7.895], [3.996, 0.895, 11.998], [0.536, 1.276, 5.773], [8.693, 3.921, 6.879], [8.406, 7.182, 7.916], [6.902, 9.497, 12.326], [0.491, 7.145, 7.808], [8.965, 4.768, 9.939], [7.84, 1.897, 9.721], [2.058, 3.404, 5.265], [9.74, 7.282, 8.854], [9.885, 6.086, 9.944], [7.059, 8.827, 9.752], [4.563, 2.6, 8.153], [3.765, 10.215, 10.97], [6.292, 3.481, 13.348], [7.491, 5.112, 10.443], [5.439, 8.671, 7.648], [2.807, 7.577, 11.483], [3.94, 5.146, 5.126], [1.858, 6.798, 5.535], [2.864, 7.29, 9.879], [4.308, 0.776, 5.824], [6.049, 5.592, 10.936], [1.886, 1.454, 18.373], [6.03, 9.64, 8.798], [7.02, 7.79, 5.742], [8.34, 8.679, 17.406], [4.109, 2.686, 9.68], [7.302, 1.797, 8.21], [3.389, 6.362, 12.328], [4.41, 7.724, 5.38], [0.564, 7.515, 6.212], [7.296, 8.342, 11.27], [9.622, 7.086, 5.584], [4.414, 2.258, 5.076], [2.814, 3.371, 10.39], [2.098, 4.767, 14.77], [1.221, 1.483, 8.697], [6.127, 2.892, 8.251], [3.434, 6.524, 5.862], [7.748, 6.847, 14.424], [3.928, 3.719, 7.199], [5.436, 10.142, 5.467], [4.317, 1.161, 7.416], [8.194, 6.815, 6.335], [3.628, 3.622, 5.61], [8.135, 2.38, 6.926], [4.891, 3.33, 14.184], [0.884, 2.815, 6.194], [3.536, 6.479, 7.472], [10.193, 1.226, 9.25], [1.424, 10.497, 6.273], [8.848, 4.271, 8.439], [2.868, 0.084, 5.537], [5.616, 8.594, 6.031], [9.617, 3.537, 10.777], [0.703, 9.109, 5.954], [6.255, 7.081, 11.598], [9.036, 0.962, 17.469], [4.838, 10.201, 9.739], [10.112, 3.799, 6.105], [1.722, 2.195, 10.094], [3.48, 6.028, 9.06], [1.507, 2.741, 7.71], [2.569, 4.744, 9.503], [9.899, 8.76, 9.458], [8.175, 5.434, 15.109], [4.978, 5.685, 9.726], [7.43, 4.177, 14.296], [10.227, 2.993, 19.542], [10.515, 0.29, 22.032], [8.767, 9.673, 21.745], [9.78, 9.607, 13.257], [7.015, 9.351, 23.557], [8.766, 6.95, 21.553], [8.762, 1.7, 21.546], [6.742, 9.586, 16.793], [4.023, 3.065, 19.446], [10.726, 7.928, 15.333], [5.264, 8.204, 23.134], [10.495, 0.254, 19.951], [7.121, 0.554, 19.941], [1.763, 8.206, 23.138], [1.763, 4.427, 21.748], [5.736, 4.548, 12.184], [5.264, 9.674, 21.743], [8.764, 2.951, 23.132], [10.244, 3.379, 16.608], [8.765, 4.425, 21.746], [10.628, 5.568, 19.996], [10.205, 8.255, 17.251], [3.515, 1.659, 23.501], [3.519, 6.91, 23.51], [10.346, 6.248, 17.541], [7.014, 5.539, 22.037], [1.699, 4.416, 18.147], [3.543, 4.807, 13.509], [5.567, 9.558, 18.492], [5.262, 4.426, 21.746], [7.011, 6.911, 23.505], [7.013, 1.659, 23.5], [3.365, 5.583, 19.978], [9.071, 1.458, 14.824], [5.26, 6.951, 21.55], [4.989, 4.66, 17.315], [5.262, 1.7, 21.546], [10.51, 1.658, 23.504], [1.764, 9.675, 21.745], [3.514, 0.29, 22.031], [1.761, 6.953, 21.555], [6.095, 1.113, 16.924], [8.899, 1.44, 19.393], [8.766, 8.203, 23.136], [0.862, 4.994, 16.292], [3.513, 9.352, 23.558], [1.76, 1.702, 21.548], [5.263, 2.951, 23.132], [10.516, 9.35, 23.561], [10.511, 6.908, 23.514], [1.698, 6.501, 19.07], [10.514, 5.541, 22.04], [1.814, 3.012, 19.495], [1.762, 2.953, 23.134], [7.016, 0.288, 22.03], [3.513, 5.541, 22.038], [8.169, 0.423, 13.428], [1.29, 7.924, 12.005], [3.904, 8.768, 11.775], [3.602, 0.038, 19.949], [4.43, 6.432, 16.663], [1.662, 9.954, 19.137], [4.759, 8.384, 19.795], [7.013, 4.099, 23.559], [6.978, 5.312, 19.916], [7.131, 9.899, 14.852], [7.623, 2.948, 18.664], [1.006, 9.822, 17.225], [10.513, 4.098, 23.562], [5.115, 4.872, 19.245], [3.512, 4.099, 23.561], [4.001, 1.172, 14.094], [2.92, 8.233, 19.29], [2.193, 10.132, 10.504], [4.313, 9.556, 14.489], [5.282, 1.312, 19.018], [8.916, 4.807, 18.911], [5.588, 8.168, 13.937], [4.64, 6.154, 14.682], [0.513, 8.198, 19.093], [9.795, 5.402, 14.81], [9.314, 1.051, 11.7], [0.463, 1.288, 16.175], [2.049, 1.472, 14.962], [6.823, 1.994, 13.059], [2.929, 3.658, 11.959], [9.917, 7.428, 13.562], [8.785, 7.837, 11.613], [0.192, 9.704, 11.125], [7.799, 2.601, 16.358], [7.908, 5.004, 16.648], [2.487, 6.576, 17.101], [5.149, 6.864, 18.615], [5.645, 8.026, 16.226]]}, "run_times": ["melt and quench of 2 cells with the learned potential PET-MAD, 64 runs (167 atoms): 2,068 to 5,262 s each on 4 vCPUs (AMD EPYC, Intel Xeon).", "r²SCAN relaxation in VASP, 128 runs (167 atoms): 1,281 to 13,931 s each on 16 vCPUs (AMD EPYC, Intel Xeon).", "HSE06 single point in VASP, 4 runs (167 atoms): 1,666 to 3,541 s each on 16 vCPUs (AMD EPYC, Intel Xeon)."]}